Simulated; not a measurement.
{"material": "amorphous SiO₂/largely crystalline HfO₂ with an oxide layer of 75% Zr and 25% Y", "family": "dipole layers between amorphous silica and largely crystalline hafnia", "design": {"dopant": "Y", "codopant": "Zr", "share": 75}, "added_cations_1e14_per_cm2": {"Y": 1.81, "Zr": 5.44}, "method": "Learned potentials made this structure. NEP89 quenched the two films, and PET-MAD relaxed them, and then, with every mass set to 25 u, melted the middle of the stack at 5000 K, held it at 3200 K for 4.5 ps, cooled it to 1400 K in 9 ps and then to 100 K, and relaxed it. r²SCAN at 500 eV (PAW, Γ point, dipole correction) then relaxed it for up to 12 steps, towards 0.12 eV/Å. Atoms tagged 0 stayed where the potentials put them, and those tagged 2 moved as one body. The undoped stacks' and crystalline oxides' values were calculated beforehand in the DFT code, with the same PAW files. A threshold shift is the vacuum step of a blank, which is the same stack with a layer of HfO₂, less this stack's.", "check_against_measurements": "This method missed its check: for six elements, differences between mean shifts were 0.32 V off, where 0.25 was allowed and predicting no change gives 0.44. That supports a large change's direction, and not its size. The other quantities are unchecked. Measured with Y alone, in other stacks: −0.14 V for 0.1 nm of its oxide, and −0.22 V for 0.7 nm (Zheng et al., IEEE Transactions on Electron Devices, 2022). No measured shift was compared for Zr.", "limits": "There is no silicon channel, gate metal or fixed charge, and the layer was put at the interface by hand. The potentials have no explicit long-range electrostatics. PET-MAD's energies favour large dipoles more than r²SCAN's do, so it probably exaggerates differences between layers. The slab's free faces can set its gap. The melt's height is fixed by an assumed volume for each oxide, which the added thickness mostly repeats.", "note": "This is one small glass. Its step scatters from glass to glass by 0.6 to 1.2 V, depending on the layer, so only the mean of many is a prediction. A state's shares are as the DFT code divides it among the atoms, and another division would give other shares.", "zero_of_the_shifts": "The blank only adds HfO₂ to HfO₂, which should shift nothing, yet its vacuum step lies 0.26 ± 0.05 V from that of the stack with no layer, for an unknown cause. So the zero of these shifts is unsure by about that much, and those from the blank were mostly more negative than the measured ones. This layer's mean shift is negative from the blank and positive from the stack with no layer, so the calculation doesn't show which way it moves a threshold.", "threshold_shift_of_all_cells_V": {"mean": -0.12, "standard_error": 0.061, "cells": 127, "mean_from_the_stack_with_no_layer": 0.141}, "r2SCAN": {"vacuum_step_hafnia_less_silica_eV": -1.321, "slab_gap_eV": 4.276, "highest_filled_state_shares": {"Si": 0.0, "O": 0.95, "Hf": 0.04, "Y": 0.0, "Zr": 0.0}, "lowest_empty_state_shares": {"Si": 0.01, "O": 0.33, "Hf": 0.05, "Y": 0.01, "Zr": 0.59}, "threshold_shift_V": -0.531, "largest_force_left_eV_per_angstrom": 0.101, "dopants": {"Y": {"effective_coordination_number": 5.19, "oxygen_bond_angstrom": 2.312, "share_of_its_oxygens_on_Si": 0.42, "share_of_its_oxygens_on_Hf": 0.58}, "Zr": {"effective_coordination_number": 5.31, "oxygen_bond_angstrom": 2.096, "share_of_its_oxygens_on_Si": 0.26, "share_of_its_oxygens_on_Hf": 0.67}}, "Si_O_Si_bridges": 42, "oxygens_on_one_Si": 12, "O_O_bonds": 0}, "structure_from_the_learned_potentials": {"cell_angstrom": [10.5, 10.5, 29.0], "elements": "Si Si Si O O O O O Si O O O O O O O O O Si O Si O O O Si O O O O O Si O Si O O Si Si O Si Si Si O O O Si O O O Si O O Si O Si Si O O O O O O O O Si O O O Si Si O Si Si Hf O O Hf Hf O Hf O O O O O O Hf O Hf O Hf Hf O O Hf Hf O O O O Hf O O Hf O O O O Hf Hf Hf O Hf O O O O O Hf O O O O O Hf O Hf Hf O Hf O O O Hf O Hf O O O O O Hf O O O Y O O Zr O Zr O Zr O Y Zr O O O Zr O O Zr O O O O O", "tags": "10100011001001011011010010101011010110001111011001101101000110010101100012212221222112122222121212221112112111221111212111212122111122222121112111111111111111111111111", "positions_angstrom": [[1.946, 8.048, 14.01], [5.356, 6.507, 5.863], [5.547, 1.609, 9.186], [4.18, 5.397, 5.702], [1.628, 4.806, 5.63], [1.114, 8.47, 7.797], [5.121, 2.456, 10.482], [1.36, 7.416, 12.614], [8.049, 5.33, 6.075], [6.78, 2.412, 8.528], [1.033, 1.883, 12.854], [6.089, 2.103, 6.011], [2.906, 4.525, 7.926], [2.861, 5.375, 12.77], [0.042, 10.028, 5.998], [9.056, 3.352, 12.024], [4.938, 3.747, 12.761], [6.75, 5.894, 5.27], [3.089, 5.546, 9.216], [5.404, 9.508, 12.038], [1.043, 8.726, 6.205], [5.576, 8.115, 9.754], [2.514, 9.02, 5.646], [9.442, 9.755, 8.331], [0.209, 1.738, 9.521], [4.476, 9.098, 7.549], [3.265, 8.957, 13.624], [7.927, 3.803, 6.583], [3.209, 0.501, 11.995], [8.487, 1.21, 6.78], [9.813, 4.232, 10.895], [1.504, 1.125, 10.257], [0.017, 8.71, 8.955], [0.234, 5.155, 11.895], [3.513, 2.834, 5.989], [2.105, 1.631, 11.672], [9.261, 10.16, 10.994], [0.571, 7.324, 5.544], [4.574, 1.642, 6.362], [4.758, 7.742, 8.383], [4.286, 3.621, 11.233], [9.353, 1.079, 10.172], [5.967, 0.171, 9.715], [8.189, 3.671, 17.745], [0.358, 5.767, 5.983], [0.203, 3.302, 9.888], [0.093, 9.309, 10.478], [5.62, 6.753, 7.446], [9.351, 6.058, 8.509], [2.785, 3.07, 11.386], [8.964, 5.069, 9.762], [4.083, 9.208, 5.968], [4.254, 4.899, 10.192], [1.63, 5.968, 11.883], [9.804, 0.37, 7.202], [9.717, 7.38, 9.281], [4.896, 7.964, 5.244], [0.142, 5.61, 7.604], [4.504, 1.344, 7.967], [7.83, 9.33, 10.838], [0.792, 9.018, 14.688], [0.369, 1.413, 7.907], [4.37, 0.25, 5.544], [6.365, 7.775, 15.008], [9.456, 5.36, 5.248], [9.95, 9.083, 19.832], [3.315, 7.041, 8.549], [4.173, 10.126, 12.93], [6.212, 9.371, 10.609], [8.207, 6.273, 7.395], [3.06, 4.377, 6.303], [7.349, 2.369, 6.992], [1.3, 0.004, 16.22], [9.901, 5.207, 23.7], [6.404, 8.014, 23.755], [8.174, 10.17, 19.61], [1.154, 9.165, 23.324], [9.903, 10.457, 23.701], [8.152, 3.914, 23.329], [7.883, 1.868, 14.045], [1.153, 7.695, 21.934], [1.151, 5.171, 21.742], [2.902, 5.207, 23.696], [1.452, 6.392, 17.964], [9.939, 3.812, 19.747], [2.903, 1.332, 22.226], [2.249, 6.771, 15.051], [8.155, 9.164, 23.329], [6.4, 2.764, 23.756], [6.402, 1.328, 22.231], [1.152, 3.915, 23.324], [8.15, 2.444, 21.942], [4.862, 3.799, 17.817], [2.904, 6.581, 22.226], [6.417, 7.648, 18.422], [4.661, 10.42, 21.743], [4.972, 9.168, 17.864], [2.904, 8.017, 23.751], [4.658, 5.172, 21.744], [4.653, 3.915, 23.326], [6.372, 6.328, 20.061], [2.887, 6.197, 20.164], [1.155, 10.297, 19.619], [8.153, 7.694, 21.94], [6.427, 9.092, 19.894], [4.536, 6.598, 18.206], [8.152, 5.168, 21.746], [4.664, 0.06, 16.219], [9.871, 7.601, 18.305], [3.063, 2.942, 17.411], [4.655, 7.696, 21.938], [9.9, 1.329, 22.229], [8.201, 8.785, 18.017], [10.005, 6.36, 19.969], [2.863, 3.789, 19.331], [3.013, 9.264, 16.312], [8.152, 10.419, 21.746], [8.144, 4.895, 19.658], [6.402, 5.205, 23.703], [2.995, 4.304, 15.819], [2.868, 9.024, 19.474], [0.864, 9.034, 17.707], [1.151, 10.42, 21.742], [9.86, 2.374, 18.364], [9.906, 8.017, 23.752], [4.61, 10.334, 19.64], [4.656, 9.165, 23.327], [1.15, 2.444, 21.935], [1.264, 5.047, 19.579], [4.494, 1.212, 18.096], [6.336, 1.118, 19.988], [4.739, 0.698, 14.06], [6.404, 6.579, 22.23], [4.653, 2.446, 21.936], [9.902, 6.58, 22.228], [6.403, 10.455, 23.705], [2.904, 10.458, 23.694], [8.195, 1.153, 18.174], [2.901, 2.767, 23.75], [9.916, 6.495, 16.416], [4.604, 5.045, 19.553], [2.862, 0.932, 20.164], [9.903, 2.767, 23.753], [9.944, 1.138, 20.058], [8.006, 5.319, 16.126], [0.994, 1.123, 17.993], [10.198, 0.877, 15.346], [0.969, 5.264, 16.015], [9.393, 10.481, 12.569], [4.192, 5.226, 14.276], [7.848, 7.761, 14.36], [2.975, 7.908, 17.846], [6.532, 6.964, 16.425], [9.097, 9.585, 14.405], [9.813, 2.459, 13.693], [0.958, 3.796, 17.561], [10.095, 4.102, 14.986], [5.99, 1.709, 16.183], [6.38, 2.359, 18.259], [8.109, 6.269, 18.223], [5.207, 6.903, 14.232], [6.074, 2.427, 14.29], [1.927, 5.943, 10.278], [2.853, 1.34, 16.081], [6.439, 3.81, 19.754], [6.089, 4.295, 15.02], [5.979, 9.308, 15.327]]}, "structure_after_r2SCAN": {"cell_angstrom": [10.5, 10.5, 29.0], "elements": "Si Si Si O O O O O Si O O O O O O O O O Si O Si O O O Si O O O O O Si O Si O O Si Si O Si Si Si O O O Si O O O Si O O Si O Si Si O O O O O O O O Si O O O Si Si O Si Si Hf O O Hf Hf O Hf O O O O O O Hf O Hf O Hf Hf O O Hf Hf O O O O Hf O O Hf O O O O Hf Hf Hf O Hf O O O O O Hf O O O O O Hf O Hf Hf O Hf O O O Hf O Hf O O O O O Hf O O O Y O O Zr O Zr O Zr O Y Zr O O O Zr O O Zr O O O O O", "tags": "10100011001001011011010010101011010110001111011001101101000110010101100012212221222112122222121212221112112111221111212111212122111122222121112111111111111111111111111", "positions_angstrom": [[1.944, 8.126, 13.774], [5.356, 6.507, 5.863], [5.584, 1.548, 9.147], [4.18, 5.397, 5.702], [1.628, 4.806, 5.63], [1.114, 8.47, 7.797], [5.152, 2.38, 10.445], [1.348, 7.374, 12.46], [8.049, 5.33, 6.075], [6.78, 2.412, 8.528], [1.156, 1.817, 12.749], [6.089, 2.103, 6.011], [2.906, 4.525, 7.926], [2.769, 5.295, 12.734], [0.042, 10.028, 5.998], [8.962, 3.311, 11.927], [4.949, 3.768, 12.554], [6.75, 5.894, 5.27], [3.09, 5.545, 9.18], [5.49, 9.438, 11.878], [1.043, 8.726, 6.205], [5.664, 8.058, 9.694], [2.514, 9.02, 5.646], [9.442, 9.755, 8.331], [0.179, 1.752, 9.489], [4.476, 9.098, 7.549], [3.262, 8.979, 13.278], [7.927, 3.803, 6.583], [3.326, 0.506, 11.659], [8.487, 1.21, 6.78], [9.744, 4.219, 10.845], [1.485, 1.11, 10.151], [0.017, 8.71, 8.955], [0.168, 5.129, 11.844], [3.513, 2.834, 5.989], [2.167, 1.612, 11.509], [9.325, 10.155, 10.984], [0.571, 7.324, 5.544], [4.574, 1.642, 6.362], [4.758, 7.742, 8.383], [4.295, 3.596, 11.06], [9.35, 1.072, 10.153], [6.086, 0.114, 9.601], [8.265, 3.571, 17.21], [0.358, 5.767, 5.983], [0.166, 3.312, 9.85], [0.152, 9.314, 10.463], [5.62, 6.753, 7.446], [9.351, 6.058, 8.509], [2.788, 3.072, 11.193], [8.905, 5.064, 9.728], [4.083, 9.208, 5.968], [4.302, 4.916, 10.104], [1.584, 5.904, 11.806], [9.804, 0.37, 7.202], [9.727, 7.374, 9.289], [4.896, 7.964, 5.244], [0.142, 5.61, 7.604], [4.504, 1.344, 7.967], [7.925, 9.295, 10.801], [0.788, 9.133, 14.351], [0.369, 1.413, 7.907], [4.37, 0.25, 5.544], [6.504, 7.756, 14.482], [9.456, 5.36, 5.248], [10.032, 8.93, 19.291], [3.315, 7.041, 8.549], [4.22, 10.105, 12.621], [6.33, 9.315, 10.494], [8.207, 6.273, 7.395], [3.06, 4.377, 6.303], [7.349, 2.369, 6.992], [1.412, 0.034, 15.762], [9.999, 5.05, 23.124], [6.502, 7.857, 23.179], [8.28, 10.049, 19.026], [1.252, 9.008, 22.748], [10.001, 10.3, 23.125], [8.249, 3.757, 22.753], [7.937, 1.641, 13.847], [1.251, 7.538, 21.358], [1.249, 5.014, 21.166], [2.999, 5.05, 23.119], [1.495, 6.308, 17.469], [10.033, 3.649, 19.146], [3.001, 1.174, 21.649], [2.346, 6.963, 14.915], [8.252, 9.007, 22.752], [6.497, 2.607, 23.18], [6.5, 1.171, 21.654], [1.25, 3.758, 22.747], [8.248, 2.286, 21.366], [4.937, 3.68, 17.342], [3.001, 6.424, 21.649], [6.514, 7.522, 17.851], [4.759, 10.263, 21.167], [5.095, 9.038, 17.287], [3.001, 7.86, 23.175], [4.756, 5.014, 21.168], [4.751, 3.758, 22.75], [6.451, 6.198, 19.475], [2.982, 6.065, 19.596], [1.276, 10.164, 19.067], [8.251, 7.537, 21.363], [6.553, 8.945, 19.319], [4.614, 6.489, 17.613], [8.25, 5.011, 21.169], [4.787, 0.014, 15.77], [9.982, 7.504, 17.763], [3.123, 2.842, 16.947], [4.753, 7.538, 21.361], [9.998, 1.172, 21.652], [8.327, 8.714, 17.378], [10.082, 6.204, 19.416], [2.944, 3.652, 18.858], [3.12, 9.323, 15.839], [8.25, 10.262, 21.17], [8.27, 4.766, 19.076], [6.5, 5.048, 23.126], [3.115, 4.342, 15.454], [2.975, 8.882, 18.866], [0.951, 9.004, 17.187], [1.249, 10.263, 21.165], [9.957, 2.22, 17.726], [10.004, 7.86, 23.175], [4.705, 10.165, 19.084], [4.754, 9.008, 22.75], [1.248, 2.287, 21.358], [1.343, 4.904, 19.035], [4.585, 1.084, 17.598], [6.446, 0.967, 19.444], [4.829, 0.676, 13.706], [6.502, 6.422, 21.653], [4.751, 2.288, 21.36], [10.0, 6.423, 21.651], [6.501, 10.298, 23.128], [3.002, 10.3, 23.118], [8.266, 1.031, 17.589], [2.998, 2.61, 23.173], [10.036, 6.474, 15.858], [4.692, 4.941, 19.003], [2.98, 0.769, 19.614], [10.001, 2.61, 23.177], [10.021, 0.981, 19.444], [8.169, 5.254, 15.568], [1.251, 1.12, 17.554], [10.19, 1.026, 15.271], [1.084, 5.226, 15.552], [9.463, 10.529, 12.542], [4.354, 5.226, 13.999], [7.988, 7.746, 13.849], [3.056, 7.787, 17.198], [6.632, 6.89, 15.861], [8.775, 9.741, 14.378], [9.856, 2.322, 13.49], [1.07, 3.729, 17.039], [10.116, 4.024, 14.656], [6.04, 1.712, 15.742], [6.486, 2.275, 17.781], [8.226, 6.186, 17.666], [5.285, 6.963, 13.729], [6.172, 2.397, 13.896], [1.901, 5.86, 10.216], [2.966, 1.35, 15.543], [6.556, 3.691, 19.25], [6.248, 4.281, 14.621], [6.29, 9.34, 14.868]]}, "run_times": ["melt and quench of 2 cells with the learned potential PET-MAD, 64 runs (167 atoms): 2,131 to 6,857 s each on 4 vCPUs (AMD EPYC, Intel Xeon).", "r²SCAN relaxation, 127 runs (167 atoms): 118 to 1,053 s each on 16 vCPUs (AMD EPYC, Intel Xeon).", "HSE06 single point, 4 runs (167 atoms): 379 to 1,100 s each on 16 vCPUs (AMD EPYC)."]}